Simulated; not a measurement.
{"formula": "AlCrCl6", "space_group": "C2", "property": "orbital make-up of the electronic states", "method": {"name": "r²SCAN+U+rVV10 (U = 1 eV on Cr), with Löwdin's projections of the states", "program": "our DFT code", "known_error": "In our tests on eleven compounds of Cr to Ni, VASP's U, which acts on other orbitals than our DFT code's, gave the d states 1 to 9 points more of the valence edge, in one made the lowest empty state another band's, and moved the d states' centre up by up to 0.4 eV and the anion's p down by up to 0.6 in the five where those were compared, while another choice of orbitals often changes a share by 10 to 60% of itself."}, "notes": ["Our DFT code projects the states on free atoms' orbitals, made orthogonal by Löwdin's method, and our own script averages over energy, so counts and shares are approximate.", "A shell's centre is the mean energy of the middle 80% of its filled states, over all its element's atoms, and its marks are the means around their 10% and 90% points. Its count includes its share of the bonds, so a formally empty shell has one too.", "Energies are from the valence-band top, and states are counted down to −17 eV. A shell may have gaps between its marks, so its centre is a mean and needn't be a level. Weight in a distant band can pull a mark far out, and the centre too.", "The U lowers the filled states of the shell that it acts on and raises the empty ones, so these figures depend on its size.", "The shares of the highest filled and the lowest empty state are means over any states that are degenerate with them. Those within 0.3 eV can differ, since a flatter band nearby can outweigh that state.", "The rest of the states lies in shells that aren't named, such as most elements' outer s, or in no orbital, as between the atoms. Most metals' empty p shells aren't projected on, so their neighbours' counts and shares take in part of that weight.", "The remaining notes are on the crystal's structure and ground state.", "In our tests on five chlorides and bromides, the gap in r²SCAN with a U was up to 1.5 eV too narrow.", "r²SCAN+U+rVV10 can choose the wrong magnetic order, or give one to a crystal that really has none."], "caution": "The crystal's structure or ground state is in some doubt; see the notes after the results.", "structure": {"cell": {"a": 5.953, "b": 10.305, "c": 6.102, "beta": 108.46}, "sites": [["Al", "2a", 0, 0, 0], ["Cr", "2a", 0, 0.3331, 0], ["Cl", "4c", 0.2183, 0.1646, 0.2312], ["Cl", "4c", 0.2456, 0.99, 0.7713], ["Cl", "4c", 0.251, 0.345, 0.771]], "relaxed_in": "r²SCAN+U+rVV10 (U = 1 eV on Cr)", "starting_structure": "a calculated one from the Open Quantum Materials Database"}, "values": {"filled_shells": {"Al 3p": {"electrons_per_atom": 1.6, "centre_eV": null, "lower_mark_eV": null, "upper_mark_eV": -2.5}, "Cr 3d": {"electrons_per_atom": 4.5, "centre_eV": -2.09, "lower_mark_eV": -5.1, "upper_mark_eV": -0.4}, "Cl 3p": {"electrons_per_atom": 5.4, "centre_eV": -2.13, "lower_mark_eV": -4.1, "upper_mark_eV": -0.6}}, "shares_within_0.3_eV_of_the_valence_band_top_percent": {"Cl 3p": 70, "Cr 3d": 29, "the rest": 1}, "shares_within_0.3_eV_of_the_conduction_band_bottom_percent": {"Cr 3d": 60, "Cl 3p": 34, "the rest": 5}, "shares_of_the_highest_filled_state_percent": {"Cl 3p": 75, "Cr 3d": 24, "the rest": 1}, "shares_of_the_lowest_empty_state_percent": {"Cr 3d": 63, "Cl 3p": 31, "Al 3p": 1, "the rest": 6}, "other_spins_edge_below_the_valence_band_top_eV": 0.33, "other_spins_edge_above_the_conduction_band_bottom_eV": 1.09, "top_and_bottom_have_opposite_spins": false}, "ground_state": {"method": "r²SCAN+U+rVV10", "program": "our DFT code", "energy_above_hull_meV_per_atom": 0, "magnetic_order": "ferromagnetic", "kind_of_order_is_decided_in_this_method": false}, "notes_on_the_results": {"notes": ["Part of Al 3p lies far down, among the s bands, which pull its lower mark down to −14.6 eV, and can pull its centre too, which comes out at −8.67 eV, so neither is given as a value.", "The remaining notes are on the crystal's structure and ground state.", "The magnetic order is undecided, since the lowest states are too close to rank with confidence.", "The gap depends on the order: in r²SCAN+U+rVV10 and on the same k-points, another state, with opposed spins and no net moment, has a gap that is 0.16 eV wider."]}, "run_times": {"this_property": ["Our DFT code, r²SCAN+U+rVV10 single point with density of states (8 atoms, 5×5×5 k-mesh, 1,210-point k-mesh for the density of states, spin-polarised): 2.9 min on 16 vCPUs (Intel Xeon)."]}}